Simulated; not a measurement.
{"formula": "AcAuAsH", "space_group": "P3m1", "property": "refractive index and optical absorption", "method": {"name": "r²SCAN by independent particles, moved to HSE06's gap, without excitons, local fields, phonons or spin–orbit coupling", "program": "dft", "known_error": "In our tests on 54 crystals with direct gaps over 1.2 eV, it missed the refractive index measured below the gap by 3% on average, while Abbe numbers were about a quarter too high, and absorption near the edge was often only half the measured."}, "notes": ["If p, d or f levels of Au form a band edge, spin–orbit coupling mixes them, which can shrink the spread between polarisations."], "caution": "Some of these results are doubtful; see the notes after them.", "structure": {"cell": {"a": 4.458, "c": 4.678}, "sites": [["Ac", "1a", 0, 0, 0], ["Au", "1b", "1/3", "2/3", 0.4584], ["As", "1c", "2/3", "1/3", 0.5782], ["H", "1b", "1/3", "2/3", 0.0676]], "relaxed_in": "r²SCAN", "starting_structure": "a calculated one from the Alexandria database"}, "values": {"refractive_index_at_long_wavelengths": 3.99, "electronic_permittivity": 15.9, "refractive_index_at_589_nm": 3.8, "refractive_index_at_589_nm_by_polarisation": {"across c": 3.84, "along c": 3.74}, "birefringence_at_long_wavelengths": 0.187, "birefringence_at_589_nm": 0.096, "abbe_number": null, "onset_of_direct_absorption_at_1_per_μm_eV": 1.02, "onset_above_band_gap_eV": 0.61, "onset_of_direct_absorption_at_10_per_μm_eV": 1.41, "direct_absorption_at_589_nm_per_μm": 29, "efficiency_of_an_ideal_solar_cell_0.5_μm_thick_by_direct_absorption_percent": 6.9}, "ground_state": {"method": "r²SCAN", "program": "dft", "energy_above_hull_meV_per_atom": 0, "magnetic_order": "none"}, "notes_on_the_results": {"notes": ["Every transition is moved up by 0.43 eV, which makes the least direct gap 1.01 eV, as in HSE06. The band gap in HSE06 is 0.41 eV, and without phonons nothing is absorbed between the two.", "The transition across r²SCAN's least direct gap, at A, is allowed: its Kane energy 2|p|²/m is 6.76 eV, as a mean over polarisations (10 across c and 0.00 along c). That is summed over the 2 transitions within about 0.03 eV of the lowest.", "Some polarisation reaches 1 per μm at 1.01 eV, and at 1.38 eV all of them do, a spread of 0.36 eV. By axis, it is first reached at 1.01 eV across c and 1.38 eV along c.", "Up to 8 eV, the mean ε₂, smoothed by 0.1 eV, has peaks of 15 at 1.6 eV and 16 at 3.1 eV.", "Light of 589 nm lies above the direct gap, so the index there is the real part of a complex one, which we haven't tested and which can change fast with the wavelength. The mean index rises by 0.2182 from 656 to 486 nm, for an Abbe number of 12.8, which doesn't count, since the crystal absorbs at or near those wavelengths.", "Sunlight (AM1.5G) offers 66.9 mA/cm² above the band gap of 0.41 eV, of which a film 500 nm thick on a mirror, with no reflection at its front, absorbs 46.7 by direct transitions. With only the radiative loss of a perfect absorber with that gap, a film's efficiency would be 6.9%. With so indirect a gap a real film also absorbs with a phonon's help, as silicon does, and could be far more efficient.", "Spin–orbit coupling, which is left out, narrows the least direct gap by 0.06 eV, and may move the onsets by as much.", "The onsets share the error of HSE06's gap. In our tests on 27 semiconductors to which it gave under 1 eV, HSE06 missed the measured gap by 0.2 eV on average.", "The remaining notes are on the crystal's structure and ground state.", "In r²SCAN, a gap as narrow as this crystal's is often half the real one, or less."]}, "run_times": {"this_property": ["HSE06 single point with band energies (4 atoms, 180 k-points, bands at 3 k-points): 23 s on 16 vCPUs (AMD EPYC).", "r²SCAN single point with independent-particle optics, 2 runs (4 atoms, 486 k-points): 24 s (1 k-point for the optics, 19 empty bands) and 13 min (29 empty bands, k·p interpolation between the k-points) on 4 vCPUs (AMD EPYC).", "Together these used 60 vCPU-minutes."]}}